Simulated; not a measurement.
{"formula": "AgPSe3", "space_group": "C2/m", "property": "Seebeck coefficient against doping and temperature", "of": {"carriers": "holes"}, "method": {"name": "Boltzmann equation at a constant relaxation time, on r²SCAN's bands with spin–orbit coupling and without rVV10", "program": "The DFT code and BoltzTraP2 26.3.1", "known_error": "In our tests on 18 doped crystals with gaps under 1 eV in r²SCAN, it missed 76 measured coefficients by 24 μV/K in the median, and nine in ten by under 100."}, "notes": ["BoltzTraP2 interpolated the bands from 417 k-points that symmetry leaves distinct, and misses further points near the edges by about 1 meV.", "Each mass is that of one parabolic band with as many holes and the same conductivity or Seebeck coefficient. Those are of the holes alone, and count the undoped crystal's own among them.", "The values without an axis are for grains of all orientations side by side. In so low a symmetry the axes are the conductivity's principal ones, which are found anew at each doping and temperature.", "While one sign of carrier conducts, the coefficient depends on how the relaxation time changes with energy, and not on its length. The second set of values has scattering in proportion to the density of states, which in doped crystals missed measurements by more, nearly always falling short, and sometimes had the wrong sign.", "The highest power factor is sought among the dopings of 10¹⁷ to 10²¹ per cm³ that give the coefficient the carriers' own sign, and leave the Fermi level within 0.5 eV of the gap.", "Doping only moves the Fermi level in the static crystal's bands, which is crude at 10²¹ per cm³. Phonon drag and polarons are left out, and whether the crystal can be so doped or so heated isn't calculated.", "The remaining notes are on the crystal's structure and ground state.", "r²SCAN+rVV10 puts Cu's and Ag's filled d levels too high, so such a compound's gap is typically 0.6 to 1.1 eV too narrow, and can close."], "caution": "Some of these results are doubtful; see the notes after them.", "structure": {"cell": {"a": 12.088, "b": 7.108, "c": 6.92, "beta": 127.87}, "sites": [["Ag", "4g", 0, 0.2142, 0], ["P", "4i", 0.1586, 0, 0.7263], ["Se", "4h", 0, 0.2378, 0.5], ["Se", "4i", 0.2187, 0, 0.0979], ["Se", "4i", 0.3235, 0, 0.6895]], "relaxed_in": "r²SCAN+rVV10", "starting_structure": "a calculated one, made by putting other elements into a structure from the Materials Project or the Crystallography Open Database and relaxing it with the learned potential PET-OMat"}, "values": {"net_doping_per_cm3": [1e+18, 1e+19, 1e+20, 1e+21], "seebeck_coefficient_microvolt_per_K": {"300 K": [636, 438, 244, 76], "600 K": [715, 518, 321, 136], "900 K": [298, 548, 365, 174]}, "seebeck_coefficient_with_scattering_by_density_of_states_microvolt_per_K": {"300 K": [584, 387, 199, 44], "600 K": [669, 472, 276, 95], "900 K": [112, 495, 322, 133]}, "seebeck_coefficient_by_axis_microvolt_per_K": {"best conducting": {"300 K": [637, 439, 246, 78], "600 K": [717, 519, 322, 137], "900 K": [186, 546, 365, 173]}, "second": {"300 K": [633, 434, 239, 69], "600 K": [706, 508, 311, 126], "900 K": [464, 539, 355, 164]}, "third": {"300 K": [641, 443, 248, 80], "600 K": [724, 526, 330, 148], "900 K": [332, 561, 378, 188]}}, "conductivity_over_relaxation_time_1e18_per_ohm_m_s": {"300 K": [0.034, 0.34, 3.3, 27], "600 K": [0.027, 0.27, 2.7, 23], "900 K": [0.051, 0.23, 2.3, 20]}, "conductivity_over_relaxation_time_by_axis_1e18_per_ohm_m_s": {"best conducting": {"300 K": [0.045, 0.45, 4.4, 37], "600 K": [0.037, 0.37, 3.6, 32], "900 K": [0.074, 0.31, 3.0, 27]}, "second": {"300 K": [0.034, 0.34, 3.3, 24], "600 K": [0.026, 0.26, 2.5, 21], "900 K": [0.042, 0.21, 2.0, 17]}, "third": {"300 K": [0.023, 0.23, 2.3, 19], "600 K": [0.02, 0.2, 1.9, 17], "900 K": [0.038, 0.17, 1.7, 16]}}, "undoped_seebeck_coefficient_microvolt_per_K": {"600 K": 10, "900 K": -2}, "undoped_seebeck_coefficient_with_scattering_by_density_of_states_microvolt_per_K": {"600 K": -311, "900 K": -176}, "undoped_seebeck_coefficient_by_axis_microvolt_per_K": {"best conducting": {"600 K": -151, "900 K": -156}, "second": {"600 K": -47, "900 K": 41}, "third": {"600 K": 425, "900 K": 300}}, "undoped_conductivity_over_relaxation_time_1e18_per_ohm_m_s": {"600 K": 0.0011, "900 K": 0.046}, "undoped_conductivity_over_relaxation_time_by_axis_1e18_per_ohm_m_s": {"best conducting": {"600 K": 0.0016, "900 K": 0.072}, "second": {"600 K": 0.00081, "900 K": 0.033}, "third": {"600 K": 0.00074, "900 K": 0.032}}, "undoped_carriers_of_each_sign_per_cm3": {"600 K": 1.9e+16, "900 K": 9.8e+17}, "fermi_level_below_the_valence_band_top_eV": {"300 K": [-0.13, -0.07, 0.0, 0.1], "600 K": [-0.31, -0.19, -0.07, 0.08], "900 K": [-0.49, -0.34, -0.16, 0.04]}, "conductivity_mass_in_electron_masses": {"300 K": [0.83, 0.83, 0.85, 1.1], "600 K": [1.0, 1.0, 1.0, 1.2], "900 K": [1.2, 1.2, 1.3, 1.4]}, "seebeck_mass_in_electron_masses": {"300 K": [3.0, 3.0, 3.0, 2.6], "600 K": [2.8, 2.8, 2.8, 2.7], "900 K": [2.7, 2.7, 2.6, 2.6]}, "highest_power_factor_over_relaxation_time_1e10_W_per_m_K2_s": {"300 K": 23, "600 K": 45, "900 K": 62}, "doping_at_that_power_factor_per_cm3": {"300 K": 3e+20, "600 K": 6e+20, "900 K": 1e+21}, "seebeck_coefficient_at_that_power_factor_microvolt_per_K": {"300 K": 164, "600 K": 170, "900 K": 178}, "gap_of_these_bands_eV": 0.99}, "ground_state": {"method": "r²SCAN+rVV10", "program": "dft", "energy_above_hull_meV_per_atom": 15, "magnetic_order": "none"}, "notes_on_the_results": {"notes": ["The undoped crystal's own electrons and holes change the coefficient by 10 μV/K or more up to 10¹⁹ per cm³ at 900 K, and the second set's often at heavier doping and lower temperature too. Those values hang on the gap, and on giving electrons and holes the same relaxation time. r²SCAN usually makes a gap too narrow. HSE06 gives these bands a gap of 1.53 eV.", "The bands have a gap of 0.99 eV, against a gap of 1.00 eV without spin–orbit coupling.", "Within 0.3 eV of their top, the valence bands have maxima at a point near k = (0.06, 0.19, 0.24) (4 valleys), at a point near k = (0, 0.42, 0) (2 valleys, 0.01 eV lower), at a point near k = (0.17, 0, 0.15) (2 valleys, 0.12 eV lower) and at a point near k = (0.01, 0.37, −0.03) (2 valleys, 0.17 eV lower). Here k is in the reciprocal axes of the conventional cell. Valleys with a barrier of under 15 meV between them count as one.", "The undoped values hang on the gap, and the coefficient above all on the assumption that electrons and holes have the same relaxation time. At 600 K the two sets disagree even in its sign, so the bands alone don't settle it. At 600 K they hold only for a perfect crystal, since a real one's defects can outnumber so few carriers. At 300 K the gap is too wide for the sums to give them."]}, "run_times": {"this_property": ["r²SCAN single point, 2 runs (10 atoms): 8 s (48 k-points) and 17 s (189 k-points) on 4 vCPUs (AMD EPYC).", "r²SCAN single point with band energies, 3 runs (10 atoms, 48 k-points): from 14 s (bands at 30 k-points) to 19 s (bands at 70 k-points) on 4 vCPUs (AMD EPYC), summing to 48 s.", "r²SCAN+SOC single point with band energies, 4 runs (10 atoms, 48 k-points): from 18 s (bands at 55 k-points) to 93 s (bands at 148 k-points) on 16 vCPUs, summing to 4.5 min.", "BoltzTraP2, band interpolation and Boltzmann transport (10 atoms, 8 bands, 417 irreducible k-points): 7 s on 4 vCPUs (Intel Xeon).", "BoltzTraP2, band interpolation and search for valleys (10 atoms, 8 bands, 417 irreducible k-points): 4 s on 4 vCPUs (Intel Xeon).", "Together these used 77 vCPU-minutes."]}}